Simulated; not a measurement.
{"formula": "SrCr3Ti4O12", "space_group": "Im-3", "property": "magnetocrystalline anisotropy and orbital moments", "method": {"name": "r²SCAN with spin–orbit coupling, by second variation with a local stand-in for r²SCAN's exchange–correlation kernel in the spins' response", "program": "dft", "known_error": "Our tests hardly cover such a crystal, and so don't give its error."}, "notes": ["In the calculated order, spins are opposed in all of the Cr–Cr pairs at 3.76 Å and in none at 5.31 Å. The real crystal's pattern can be another.", "Spin–orbit coupling is added to the collinear state by second variation. In r²SCAN the spin moments within atomic spheres are Cr ±3.05 μB. This calculation leaves out the U, so its moments and gap differ from the ground state's. Without spin–orbit coupling, and on a rough k-mesh, the gap is about 0.3 eV.", "The crystal and its order are cubic, so to second order in the coupling no direction is favoured. The fourth-order constant that is left isn't calculated.", "Orbital moments are means over a site's atoms, within atomic spheres, in second variation, and positive where parallel to the atom's spin.", "The finest k-mesh has 32 points, with 228 empty bands and a smearing of 0.05 eV.", "The remaining notes are on the crystal's structure and ground state.", "In our tests on oxides, the gap in r²SCAN with a U missed measured ones by 0.5 eV on average, and was about as often too wide as too narrow.", "r²SCAN+U can choose the wrong magnetic order, or give one to a crystal that really has none."], "caution": "Some of these results are doubtful; see the notes after them.", "structure": {"cell": {"a": 7.511}, "sites": [["Sr", "2a", 0, 0, 0], ["Cr", "6b", 0, 0.5, 0.5], ["Ti", "8c", 0.25, 0.25, 0.25], ["O", "24g", 0, 0.1855, 0.3004]], "relaxed_in": "r²SCAN+U (U = 1 eV on Cr and 1.4 eV on Ti)", "starting_structure": "a calculated one from the Open Quantum Materials Database"}, "values": {"anisotropy_constant_MJ_per_m3": null, "orbital_moments_μB": {"spins along a": {"Cr": -0.021}}}, "ground_state": {"method": "r²SCAN+U", "program": "dft", "energy_above_hull_meV_per_atom": 38, "magnetic_order": "antiferromagnetic"}, "notes_on_the_results": {"notes": ["These values may be far off, even in sign, since it is an insulator whose Cr has 4 of one spin's d orbitals, and none of the other's, over 80% full.", "The remaining notes are on the crystal's structure and ground state.", "The lowest calculated mixture of competing phases rests on the fitted energy of Cr, with which that metal's compounds are usually off by 0.1 eV for each of its atoms, and seldom by over 0.3. Alloys and other metal-rich compounds of Cr are left out in r²SCAN+U, and one of them might lower the mixture."]}, "run_times": {"this_property": ["r²SCAN single point with force-theorem magnetic anisotropy (40 atoms, 32 k-points, spin-polarised): 44 s on 16 vCPUs (AMD EPYC)."]}}